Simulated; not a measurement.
{"fragment": "Rh(CO)2", "formula": "RhC2O2", "face": "RhAl(110)", "about": "Part of a network of reactions for the thermal atomic layer deposition of RhAl on itself. The slab was cut from the crystal at rev-vdW-DF2's lattice (a = 2.990 Å), and is 6.4 Å thick, with its lowest 50% of atoms held and Al and Rh outermost. In rev-vdW-DF2 it had the lowest surface energy of 8 endings of 5 low-index faces that aren't polar, each in its smallest cell, at chemical potentials midway between those of the film's equilibria with its two neighbouring solids. In rev-vdW-DF2's tests of this slab with Cl, CO and an adatom, a finer k-mesh than the energies' moved an energy of adsorption by up to 0.04 eV (2.3%), a wider cell (where the site was the same) by 0.009 eV (0.5%), and more held layers by 0.06 eV (3.7%), where the percentages are of those energies' mean size.", "method": "Plane-wave PAW DFT. rev-vdW-DF2 made the structures and vibrations, from starts that learned potentials proposed, and r²SCAN+rVV10, optB88-vdW and RPBE are single points on those structures. optB88-vdW is close kin to rev-vdW-DF2, so their agreement shows little, and RPBE has no dispersion, so it binds large fragments too weakly. A star marks what is adsorbed. Each fragment is alone in its cell on a clean face, where a film that grows is crowded and rough. Energies are electronic, with no zero-point energy unless they say so. The slab is Al32Rh32, with its lowest 32 atoms held, in a cell of 1.01 nm² by 22.5 Å, with a dipole correction. Its k-mesh is 2×2 shifted for structures and 3×3 for energies, which are extrapolated from a Gaussian smearing of 0.2 eV. Each energy had a search for lower electronic states. rev-vdW-DF2's also tested for a magnet, and the other methods have spin only where it found one. Free molecules and solids were relaxed in rev-vdW-DF2 too, in cells and meshes of their own, and each method has one cutoff for them and the slab. Atoms count as bonded within 1.22 times the sum of their covalent radii plus 0.1 Å, and hollows of different stacking aren't told apart. Wavenumbers are with the slab held still, so by the reduced mass the stretch of a bond to one of its atoms is too low, by up to about half where that atom is much the lighter.", "search": "The learned potential PET-MAD relaxed 112 starts, which were made by docking it at random sites. It then tried 96 changes to the lowest. Another learned potential relaxed 144 more starts. DFT relaxed 7 of the proposed structures.", "known_errors": ["Against 9 binding energies of H, O and small molecules on Ru, Rh and Ir, derived from measurements, the mean absolute error was 0.33 eV (29% of the mean size) in rev-vdW-DF2, 0.49 (43%) in r²SCAN+rVV10, 0.33 (29%) in optB88-vdW and 0.29 (25%) in RPBE. In rev-vdW-DF2, all of them were too strong. RPBE's error is mostly that of NH₃ and two alkanes, which it binds too weakly or not at all. In rev-vdW-DF2, 7 differences between them of over 0.2 eV (0.61 on average) were 25% off, and 100% had the right sign. So rev-vdW-DF2 missed our pass mark (0.2 eV and 25%, with differences under 50% off and 85% right in sign). Trends between faces are barely tested. No measured case had a halogen, a precursor or a large ligand, or was on Mo or a compound.", "In all 26 whole reactions that were checked against tabulated enthalpies (of metal halides, carbonyls and RuO₄), all four methods put the way from the gaseous precursor to the film too far uphill, by a mean 1.6 to 1.9 eV a molecule (47% to 57% of the mean size). Their spread doesn't show this error, and how it's shared among the steps is unknown.", "A random 75 early fragments were searched again, about three times as hard and from another seed. In rev-vdW-DF2 that found a state over 0.1 eV lower (3% of a mean formation energy) in 6 of them, by at most 0.8 eV. The larger ones among them had had about 50 to 65 starts on PET-MAD, where later ones have 112."], "first_starts_that_became_something_else_on_PET-MAD": {"Rh(CO)* + CO*": 2}, "formation_energy_eV": {"reaction": "Rh(solid) + 2 CH4(g) + 2 H2O(g) → Rh(CO)2* + 6 H2(g)", "rev-vdW-DF2": 2.24, "r²SCAN+rVV10": 2.59, "optB88-vdW": 2.07, "RPBE": 2.83, "range": "0.76 eV, 31% of their mean size (0.52 eV without RPBE)", "signs": "agree"}, "in_rev-vdW-DF2": {"bonded": "Rh to 2 Al and 2 Rh; C to 1 Rh (×2)", "bonds_to_the_slab_Å": {"Rh1–Al(s)": [2.38, 2.38], "Rh1–Rh(s)": [2.76, 2.76], "C2–Rh(s)": [2.04], "C4–Rh(s)": [2.04]}, "own_bonds_Å": {"Rh1–C2": 2.03, "C2–O3": 1.17, "Rh1–C4": 2.03, "C4–O5": 1.17}, "bader_charge_e": -1.17, "bader_charges_e": {"Rh1": -0.61, "C2": 0.8, "O3": -1.08, "C4": 0.8, "O5": -1.08}, "work_function_eV": {"clean": 5.05, "with_it": 5.37}, "d_band_centre_of_the_bonded_atoms_when_clean_eV": -1.61, "largest_move_of_a_slab_atom_Å": 0.16, "wavenumbers_cm-1": "43 47 98 121 158 203 208 246 373 375 394 423 454 1828 1851", "poses_and_their_eV_above_it_on_the_structures_mesh": [["Rh to 2 Al and 2 Rh; C to 1 Rh (×2)", 0.0], ["Rh to 2 Al and 2 Rh", 0.34], ["Rh to 2 Al and 2 Rh; C to 1 Rh; C to 2 Rh", 0.67]], "structure_Å": "Rh1 0.00 0.00 1.66; C2 -1.64 1.16 2.00; O3 -2.14 1.50 3.01; C4 1.64 -1.16 2.00; O5 2.13 -1.51 3.01; Al(s) -0.92 -1.30 -0.11; Al(s) 0.92 1.31 -0.11; Rh(s) -1.78 1.26 -0.03; Rh(s) 1.78 -1.26 -0.03"}, "run_times": ["a search for a fragment's poses with the learned potential PET-MAD (69 atoms): 591 s on 16 vCPUs (Intel Xeon).", "relaxations with a learned potential, and not DFT (69 atoms): 31 s on one shared H100.", "rev-vdW-DF2 relaxation of a slab, 8 runs (64 to 69 atoms): 21 to 261 s each on 16 vCPUs (AMD EPYC, Intel Xeon).", "rev-vdW-DF2 single point on a slab, with a search for lower electronic states, 3 runs (64 to 69 atoms): 12 to 357 s each on 16 vCPUs (AMD EPYC, Intel Xeon).", "r²SCAN+rVV10 single point on a slab, with a search for lower electronic states, 2 runs (64 to 69 atoms): 55 to 108 s each on 16 vCPUs (AMD EPYC).", "optB88-vdW single point on a slab, with a search for lower electronic states, 2 runs (64 to 69 atoms): 19 to 45 s each on 16 vCPUs (AMD EPYC).", "RPBE single point on a slab, with a search for lower electronic states, 2 runs (64 to 69 atoms): 16 to 26 s each on 16 vCPUs (AMD EPYC, Intel Xeon).", "rev-vdW-DF2 force constants of an adsorbate by finite differences in the DFT code (69 atoms): 455 s on 16 vCPUs (AMD EPYC)."]}